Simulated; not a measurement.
{"formula": "Tl3La2ScS6", "space_group": "C2/m", "property": "electric field gradients and quadrupole couplings", "method": {"name": "r²SCAN+rVV10", "program": "dft", "known_error": "In our tests on 74 crystals, 83 quadrupole couplings of various elements lay typically 10% from the measured ones, and within 25% four times in five, though small ones can be far off."}, "notes": ["The gradients are for atoms at rest. Vzz is the tensor's principal value of largest size. A coupling is the size of eQVzz/h, for the isotope's tabulated quadrupole moment Q (Stone, IAEA, INDC(NDS)-0833, 2021). A site's number counts its element's sites in the structure's order.", "Spin–orbit coupling is left out, which can move the gradients at and beside Tl. In our tests it moved some heavy elements' by next to nothing, and Bi's in Bi₂Se₃ by over half.", "We haven't compared a gradient at Tl1 and Tl2 with measurement, so the known error doesn't cover it.", "The remaining notes are on the crystal's structure and ground state.", "The gap in r²SCAN+rVV10 is typically 20 to 30% too narrow, by our tests."], "structure": {"cell": {"a": 7.111, "b": 12.267, "c": 7.735, "beta": 107.66}, "sites": [["Tl", "2a", 0, 0, 0], ["Tl", "4g", 0, 0.3309, 0], ["La", "4h", 0, 0.1665, 0.5], ["Sc", "2d", 0, 0.5, 0.5], ["S", "4i", 0.2613, 0, 0.7079], ["S", "8j", 0.22, 0.3468, 0.6991]], "relaxed_in": "r²SCAN+rVV10", "starting_structure": "a calculated one from the Alexandria database"}, "values": {"sites": {"Tl1": {"Vzz_1e21_V_per_m2": -9.63, "asymmetry": 0.76}, "Tl2": {"Vzz_1e21_V_per_m2": -7.65, "asymmetry": 0.05}, "La": {"Vzz_1e21_V_per_m2": 6.69, "asymmetry": 0.27, "isotope": "139La", "quadrupole_coupling_size_MHz": 33.3, "highest_NQR_line_MHz": 7.09}, "Sc": {"Vzz_1e21_V_per_m2": 0.88, "asymmetry": 0.09, "Vzz_axis": "towards a neighbouring S", "isotope": "45Sc", "quadrupole_coupling_size_MHz": 4.69, "highest_NQR_line_MHz": 1.0}, "S1": {"Vzz_1e21_V_per_m2": 1.87, "asymmetry": 0.5, "isotope": "33S", "quadrupole_coupling_size_MHz": 3.14, "highest_NQR_line_MHz": 1.63}, "S2": {"Vzz_1e21_V_per_m2": 1.54, "asymmetry": 0.49, "isotope": "33S", "quadrupole_coupling_size_MHz": 2.59, "highest_NQR_line_MHz": 1.35}}}, "ground_state": {"method": "r²SCAN+rVV10", "program": "dft", "energy_above_hull_meV_per_atom": 32, "magnetic_order": "none"}, "run_times": {"this_property": ["r²SCAN+rVV10 single point with electric field gradients (12 atoms, 135 k-points): 17 s on 16 vCPUs (Intel Xeon)."]}}